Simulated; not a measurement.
{"property": "adsorption energy", "adsorbate": "SiMe2(NMe2)2", "adsorbate_name": "bis(dimethylamino)dimethylsilane", "adsorbate_formula": "C6H18N2Si", "surface": "bare Pt(111)", "series": ["Adsorption of SiMe2(NMe2)2 on the close-packed faces of bare metals, changing the metal"], "definition": "The energy of the slab with one adsorbate, less those of the relaxed clean slab and the free adsorbate, so that a negative one means binding. It has no zero-point, thermal or spin–orbit term.", "method": "Plane-wave PAW DFT, with a dipole correction and Gaussian smearing of 0.2 eV, extrapolated to none. r²SCAN+rVV10 relaxed the slabs at a cutoff of 570 eV with a Γ-centred 3×3 mesh. rev-vdW-DF2 and vdW-DF2 each relaxed the lowest structure and its references again, with no search of its own (so a looser form may be lower in it) and with the slab scaled to its own lattice, at 510 eV (570 for vdW-DF2). The free adsorbate is in a box, at Γ with 0.01 eV of smearing, relaxed from a conformer that the learned potential OrbMol chose. The DFT code's cutoffs are the middle of a smooth edge, and its single points have its search for lower electronic states. The slab's runs have no spin.", "slab": "The slab was cut from the bulk crystal, with 4 atomic layers. The lowest 2 are held at the bulk's places. Its cell has 64 Pt, and one adsorbate on one side, which is 0.94 per nm².", "search": "The learned potential PET-MAD with D3 and another learned potential proposed poses from 240 starts and 48 further moves. DFT took a few steps in 6 trials, and went on to relax 2. The search was for the whole molecule, and didn't look for its reactions, whose products may lie much lower. Starts were put in contact, so a barrier may lie between the gas and a structure here.", "known_errors": "Against 16 measured energies of NH₃ and small organic molecules on Cu, Ag, Au and Pt, r²SCAN+rVV10 failed our check. It missed them by 0.22 eV on average (31% of their mean), always binding too strongly, and changes between like cases by 0.22 eV (42%). The other methods' errors in the energies were 11% in rev-vdW-DF2, 34% in vdW-DF2 and 55% in RPBE (4 cases). None of those adsorbates had Si. Against the RPA on its own structures, on Cu, Ru, Mo and TiN, r²SCAN+rVV10 bound molecules more strongly by 0.42 eV on average (44%, in 38 cases), and atoms and radicals by 0.45 eV (12%, in 17). rev-vdW-DF2 did so by 21% and 13%. In 70 random cases, two searches that were at least as thorough as this one differed by over 0.05 eV in five (by up to 1.2 eV, or about 50%), and in a sixth only one of them found a minimum with the molecule whole. So a lower structure is missed in a few per cent or more. In 25 cases, 1.3 to 2 times the area moved the energy by 0.02 eV on average (1%), and 0.19 at most. On ten metallic faces two more held layers moved CO's and O's energies by 0.06 eV on average (2%), and by 0.13 at most.", "notes": ["The energies here count from the unsheared slab, with the crystal's own stacking."], "adsorption_energy_eV": {"r²SCAN+rVV10": -2.08, "rev-vdW-DF2": -1.64, "vdW-DF2": -1.03}, "agreement": "The 3 functionals agree on the sign. They span 1.05 eV, or 50% of r²SCAN+rVV10's value.", "log10_of_the_desorption_rate_per_s": {"about": "Only an estimate, which takes the binding energy for the barrier. Its prefactor of 1e16 per second is assumed, and could be off by two or three powers of ten. Each 0.1 eV of error in the energy is about another, and r²SCAN+rVV10 mostly binds too strongly, so the true rate is probably higher, and may lie outside the range. A reaction may come first.", "150 °C": {"r²SCAN+rVV10": -9, "range_over_the_functionals": [-9, 4]}, "300 °C": {"r²SCAN+rVV10": -2, "range_over_the_functionals": [-2, 7]}}, "in_r²SCAN+rVV10": {"geometry": {"about": "A bond here is a distance within 0.4 Å of the sum of two covalent radii, or 0.3 Å with H.", "binding": "2 of its N are each bonded to 1 Pt of the surface.", "bonds_to_the_surface": {"adsorbate N (which had bonds to 2 C and 1 Si) to surface Pt": {"ang": [2.24, 2.24], "bond_index_ICOBI": [0.3, 0.3]}}, "height_of_its_lowest_N_over_the_outermost_Pt_ang": 2.4, "its_most_changed_bonds_free_and_adsorbed_ang": {"Si–N": [[1.724, 1.812], [1.724, 1.811]], "C–N": [[1.445, 1.491], [1.445, 1.491], [1.448, 1.488], [1.448, 1.488]], "Si–C": [[1.871, 1.85], [1.871, 1.875]]}, "largest_move_in_the_slab_but_for_H_ang": {"Pt": 0.18}, "shortest_distance_to_its_periodic_images_ang": 3.95}, "parts_of_the_energy_eV": {"straining_the_slab": 0.23, "straining_the_adsorbate": 0.8, "between_its_periodic_images_without_the_slab": -0.01, "joining_the_two_in_those_shapes": -3.1}, "rVV10's_term_within_the_whole_eV": -1.05, "bader_charges_e": {"net_on_the_adsorbate's_atoms": 0.39, "at_its_closest_bonds_before_and_after": {"adsorbate N (which had bonds to 2 C and 1 Si)": [-1.53, -1.35], "surface Pt": [-0.05, 0.09]}}, "dipole_of_the_free_adsorbate_debye": 0.06, "work_function_clean_and_covered_eV": [5.82, 3.54], "d_band_centre_of_the_clean_site_from_the_fermi_level_eV": {"Pt": -2.36}, "structure": {"about": "In Å, from the slab's nearest atom, with z along the outward normal.", "cell_ang": [[11.102, 0.0, 0.0], [-5.551, 9.615, 0.0], [0.0, 0.0, 28.0]], "adsorbate": ["Si -1.21 0.92 2.99", "C -0.70 1.22 4.77", "H -1.47 1.78 5.28", "H -0.61 0.26 5.28", "H 0.25 1.75 4.89", "C -2.82 0.01 3.07", "H -2.68 -0.91 3.63", "H -3.26 -0.25 2.10", "H -3.55 0.62 3.61", "C 1.45 0.33 2.69", "N 0.10 -0.08 2.23", "C -0.09 -1.48 2.69", "H 2.19 -0.31 2.20", "H 1.67 1.36 2.40", "H 1.54 0.21 3.78", "H 0.73 -2.09 2.29", "H -1.02 -1.89 2.30", "H -0.07 -1.54 3.79", "C -2.69 3.14 2.69", "N -1.39 2.56 2.23", "C -0.34 3.50 2.68", "H -3.53 2.55 2.31", "H -2.78 4.15 2.29", "H -2.72 3.18 3.79", "H 0.65 3.15 2.39", "H -0.39 3.65 3.77", "H -0.50 4.47 2.19"], "nearest_atoms_of_the_slab": ["Pt 0.00 0.00 0.00", "Pt -1.40 2.42 0.00", "Pt -2.81 -0.01 -0.19", "Pt 0.01 4.85 -0.21", "Pt 2.81 0.00 -0.21", "Pt -1.41 -2.42 -0.21", "Pt -2.79 4.84 -0.21", "Pt 1.40 -2.41 -0.20", "Pt -4.20 2.41 -0.20", "Pt 1.43 2.44 -0.20", "Pt -5.56 0.01 -0.18", "Pt -4.17 -2.40 -0.18", "Pt 4.17 -2.39 -0.17", "Pt 2.78 4.82 -0.18", "Pt 0.00 -4.80 -0.18", "Pt 4.17 2.42 -0.18"]}}, "as_the_other_functionals_relaxed_it": {"rev-vdW-DF2": {"lattice_longer_by_percent": 0.7, "bond_from_its_N_to_Pt_ang": 2.28}, "vdW-DF2": {"lattice_longer_by_percent": 4.9, "binding": "Its N is near enough to the surface's Pt for a long or partial bond.", "distance_from_its_N_to_Pt_ang": 2.6}}, "orbital_levels_from_the_vacuum_eV": {"about": "An empty level within 1.2 eV of the vacuum is left out.", "r²SCAN+rVV10": {"free_adsorbate": {"highest_filled": -4.92}}}, "runs_below": "They are those on the slab with its adsorbate, and any that ran out of memory. The references' had like inputs, and are left out with their warnings. The first steps were stopped after six on purpose, which the DFT code can call a failure.", "run_times": ["relaxations with a learned potential, and not DFT (91 atoms): 49 s on one shared H100.", "search for poses with the learned potential PET-MAD-S 1.6.0 and D3 (91 atoms): 1,258 s on 16 vCPUs (AMD EPYC).", "r²SCAN+rVV10 first steps from several poses in the DFT code, 2 runs (91 atoms): 1,609 to 3,019 s each on 8 vCPUs (Intel Xeon).", "r²SCAN+rVV10 relaxation, 2 runs (91 atoms): 966 to 1,364 s each on 8 vCPUs (Intel Xeon).", "r²SCAN+rVV10 single point (91 atoms): 907 s on 8 vCPUs (AMD EPYC).", "rev-vdW-DF2 relaxation (91 atoms): 230 s on 8 vCPUs (AMD EPYC).", "rev-vdW-DF2 single point (91 atoms): 108 s on 8 vCPUs (AMD EPYC).", "vdW-DF2 relaxation (91 atoms): 486 s on 8 vCPUs (AMD EPYC).", "vdW-DF2 single point (91 atoms): 114 s on 16 vCPUs (Intel Xeon)."]}